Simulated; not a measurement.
{"formula": "V5Ge3", "space_group": "I4/mcm", "property": "altermagnetism and spin splitting", "method": {"name": "r²SCAN", "program": "dft", "known_error": "Its classing of a given order agreed with a second analysis for all 137 antiferromagnets in our tests, and r²SCAN overstated the largest splitting by 40% in the one metal that we set against photoemission (Yang et al., arXiv:2405.12575)."}, "notes": ["A mean splitting is over a k-mesh with points where symmetry allows no splitting, which in our tests made it typically 5% too low, and can hide most of a small one.", "The search can miss an order that alternates from cell to cell, which would be no altermagnet. In our tests on 166 altermagnets that such a search had put below all other sorts of order, a missed one cut that lead by over 25% in a quarter of them, and lay below the altermagnet in two.", "The remaining notes are on the crystal's structure and ground state.", "r²SCAN can give a metal moments that are too large, or that the real one lacks, and can choose the wrong order."], "caution": "The crystal's structure or ground state is in some doubt; see the notes after the results.", "structure": {"cell": {"a": 9.584, "c": 4.823}, "sites": [["V", "4b", 0, 0.5, 0.25], ["V", "16k", 0.0762, 0.228, 0], ["Ge", "4a", 0, 0, 0.25], ["Ge", "8h", 0.165, 0.665, 0]], "relaxed_in": "r²SCAN", "starting_structure": "a calculated one from the Materials Project"}, "values": {"is_altermagnet": true, "largest_spin_moment_within_a_sphere_μB": 1.05, "wave_type": "g", "mean_splitting_in_the_top_1_eV_of_filled_states_eV": 0.011, "mean_splitting_in_the_bottom_1_eV_of_empty_states_eV": 0.014, "largest_splitting_in_those_filled_states_eV": 0.145, "largest_spin_polarisation_of_a_current_percent": 0, "is_clearly_below_other_sorts_of_order": null, "best_other_order_less_best_altermagnet_meV_per_magnetic_atom": 20}, "ground_state": {"method": "r²SCAN", "program": "dft", "energy_above_hull_meV_per_atom": 0, "magnetic_order": "antiferromagnetic"}, "notes_on_the_results": {"notes": ["In the calculated order, spins are opposed in all of the V2–V2 pairs at 2.65 Å and in all at 2.82 Å. An element's sites are numbered as they come in the structure. The real crystal's pattern can be another.", "It is an altermagnet, of g-wave type. No translation or inversion takes one spin's atoms to the other's, but a twofold rotation does. So the two spins' bands are split, with a sign that changes across four surfaces through Γ. Of the orders that were searched, the best that isn't an altermagnet lies 20 meV per V higher.", "The splittings leave out spin–orbit coupling, and are between each band and the same band of the other spin at its k-point. The largest splitting found in the top 1 eV of the filled states is 0.15 eV, between −1.09 and −0.95 eV from the Fermi level, at a point near k = (0.71, 0.14, 0.29). Bands are paired in order of energy, which understates a splitting where they cross. By its symmetry, a current is unpolarised in every direction. Here k is in the reciprocal axes of the conventional cell.", "The remaining notes are on the crystal's structure and ground state.", "Learned potentials relaxed some other structures of this formula and put them higher, and DFT didn't calculate them, so one may still be lower."]}}